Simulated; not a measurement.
{"formula": "BaSr2Te3", "space_group": "P-3m1", "property": "spin–orbit splittings at the band edges", "method": {"name": "r²SCAN with spin–orbit coupling", "program": "dft", "known_error": "In our tests on 11 semiconductors with no atom heavier than tellurium, r²SCAN's split-off energies were typically 5% under the measured ones (in Carrier and Wei, arXiv:cond-mat/0403409), while its gaps are usually too narrow, and its spin splittings have had only one test against measurement (Sakano et al., arXiv:1205.3005)."}, "notes": ["The bands, and so the gap, were made self-consistent with spin–orbit coupling, with no atom moved.", "The crystal has an inversion, which with time reversal keeps every level twofold, so no band's spins are split.", "The remaining notes are on the crystal's structure and ground state.", "The gap in r²SCAN+rVV10 is typically 20 to 30% too narrow, by our tests.", "With spin–orbit coupling a gap in r²SCAN+rVV10 is usually too narrow, so it needn't be nearer the real one than the gap without."], "values": {"r²SCAN_gap_without_the_coupling_eV": 2.01, "r²SCAN_gap_with_the_coupling_eV": 1.75, "valence_top_at": "Γ", "conduction_bottom_at": "M", "valence_spin_splitting_meV": 0, "valence_spin_splitting_coefficient_α_eV_Å": 0, "conduction_spin_splitting_meV": 0, "conduction_spin_splitting_coefficient_α_eV_Å": 0}, "structure": {"cell": {"a": 4.794, "c": 11.76}, "sites": [["Ba", "1a", 0, 0, 0], ["Sr", "2d", "1/3", "2/3", 0.3389], ["Te", "1b", 0, 0, 0.5], ["Te", "2d", "1/3", "2/3", 0.8218]], "relaxed_in": "r²SCAN+rVV10", "starting_structure": "a calculated one from the Open Quantum Materials Database"}, "ground_state": {"method": "r²SCAN+rVV10", "program": "dft", "energy_above_hull_meV_per_atom": 6, "magnetic_order": "none"}, "notes_on_the_results": {"notes": ["Without the coupling, the valence edge at Γ has three levels within 22 meV. With it, the second pair of levels there lies 16 meV lower than the first, and the third 851 meV lower. The closest fit to one threefold level has a split-off energy of 843 meV. That doesn't count as a value, since without the coupling another level lies 847 meV lower, and the coupling here may be strong enough to mingle the two.", "Without the coupling, the conduction edge isn't a threefold level that lies clear of the other bands, so it gets no split-off energy."]}, "run_times": {"this_property": ["r²SCAN single point, 2 runs (6 atoms): 7 s (50 k-points) and 9 s (243 k-points) on 4 vCPUs (AMD EPYC).", "r²SCAN single point with band energies, 2 runs (6 atoms, 50 k-points): 9 s (bands at 52 k-points) and 9 s (bands at 20 k-points) on 4 vCPUs (AMD EPYC).", "r²SCAN+SOC single point with band energies (6 atoms, 50 k-points, with a search for the band edges over many further k-points): 7 s on 16 vCPUs (AMD EPYC).", "Together these used 4.1 vCPU-minutes."]}}